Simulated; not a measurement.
{"formula": "TlGaSe2", "space_group": "C2/c", "property": "refractive index and optical absorption", "method": {"name": "r²SCAN+rVV10 by independent particles, moved to HSE06's gap, without excitons, local fields, phonons or spin–orbit coupling", "program": "dft", "known_error": "In our tests on 54 crystals with direct gaps over 1.2 eV, it missed the refractive index measured below the gap by 3% on average, while Abbe numbers were about a quarter too high, and absorption near the edge was often only half the measured."}, "notes": ["If p, d or f levels of Tl form a band edge, spin–orbit coupling mixes them, which can brighten a weak or forbidden transition, though not one that parity forbids, and can shrink the spread between polarisations.", "The onsets share the error of HSE06's gap. In our tests on 56 compounds of Tl, Pb or Bi, HSE06 without spin–orbit coupling missed the measured gap by 0.5 eV on average, and was usually too wide.", "Coordinates of k are in the reciprocal axes of the conventional cell.", "The remaining notes are on the crystal's structure and ground state.", "The gap in r²SCAN+rVV10 is typically 20 to 30% too narrow, by our tests.", "With spin–orbit coupling a gap in r²SCAN+rVV10 is usually too narrow, so it needn't be nearer the real one than the gap without."], "caution": "Some of these results are doubtful; see the notes after them.", "structure": {"cell": {"a": 10.753, "b": 10.746, "c": 15.628, "beta": 100.84}, "sites": [["Tl", "8f", 0.0471, 0.2002, 0.391], ["Tl", "8f", 0.2165, 0.4426, 0.119], ["Ga", "8f", 0.0999, 0.1839, 0.6622], ["Ga", "8f", 0.1475, 0.4311, 0.8405], ["Se", "4e", 0, 0.4337, 0.25], ["Se", "4e", 0, 0.9546, 0.25], ["Se", "8f", 0.0499, 0.306, 0.9361], ["Se", "8f", 0.2045, 0.0632, 0.5667], ["Se", "8f", 0.2391, 0.1936, 0.2469]], "relaxed_in": "r²SCAN+rVV10", "starting_structure": "a measured one from the Crystallography Open Database"}, "values": {"refractive_index_at_long_wavelengths": 2.75, "electronic_permittivity": 7.56, "refractive_index_at_589_nm": 3.07, "refractive_index_at_589_nm_by_polarisation": {"along b": 2.99, "at 5° from a": 2.99, "nearly perpendicular to the ab plane": 3.23}, "birefringence_at_long_wavelengths": 0.126, "birefringence_at_589_nm": 0.239, "abbe_number": null, "onset_of_direct_absorption_at_1_per_μm_eV": 2.24, "onset_above_band_gap_eV": 0.43, "onset_of_direct_absorption_at_10_per_μm_eV": 3.03, "direct_absorption_at_589_nm_per_μm": 0.71, "efficiency_of_an_ideal_solar_cell_0.5_μm_thick_by_direct_absorption_percent": 15.2}, "measured": ["Measured: electronic permittivity 7.84 (in the basal plane, 300 K, Wemple-DiDomenico fit to the visible and near-infrared index).", "Measured: refractive index 2.9 (single crystal, at 633 nm, light polarisation listed as parallel, [001] acoustic wave).", "Measured: refractive index 2.91 (at 700 nm, in the basal plane, 300 K, reflection and transmission)."], "ground_state": {"method": "r²SCAN+rVV10", "program": "dft", "energy_above_hull_meV_per_atom": 0, "magnetic_order": "none"}, "notes_on_the_results": {"notes": ["Every transition is moved up by 0.30 eV, which makes the least direct gap 1.91 eV, as in HSE06. The band gap in HSE06 is 1.81 eV, and without phonons nothing is absorbed between the two.", "The transition across r²SCAN+rVV10's least direct gap, at a point near k = (0, 0.13, 0), is weak: its Kane energy 2|p|²/m is 0.22 eV, as a mean over polarisations. The first transition at that point whose mean Kane energy is 1 eV or more lies 0.21 eV higher.", "Direct absorption that is under 1 per μm, but can still matter in a thick piece, begins at the least direct gap of 1.91 eV.", "Some polarisation reaches 1 per μm at 2.04 eV, and at 2.71 eV all of them do, a spread of 0.66 eV. The first polarisation lies at 5° from c and the last along b, 90° apart.", "Up to 9 eV, the mean ε₂, smoothed by 0.1 eV, has a peak of 13 at 4.9 eV.", "Light of 589 nm lies above the direct gap, so the index there is the real part of a complex one, which we haven't tested and which can change fast with the wavelength. The mean index rises by 0.2788 from 656 to 486 nm, for an Abbe number of 7.4, which doesn't count, since the crystal absorbs at or near those wavelengths.", "Sunlight (AM1.5G) offers 19.3 mA/cm² above the band gap of 1.81 eV, of which a film 500 nm thick on a mirror, with no reflection at its front, absorbs 11.0 by direct transitions. With only the radiative loss of a perfect absorber with that gap, a film's efficiency would be 15.2%.", "Spin–orbit coupling, which is left out, narrows the least direct gap by 0.24 eV, and may move the onsets by as much. The absorption at 589 nm could then be much stronger.", "The remaining notes are on the crystal's structure and ground state.", "The ground state's band edges weren't searched for again with spin–orbit coupling, so its gap with that may be too wide."]}, "run_times": {"this_property": ["HSE06 single point with band energies (32 atoms, 12 k-points, bands at 5 k-points): 83 s on 32 vCPUs (Intel Xeon).", "r²SCAN+rVV10 single point with independent-particle optics, 2 runs (32 atoms, 24 k-points): 88 s (1 k-point for the optics, 58 empty bands) and 27 min (157 empty bands, k·p interpolation between the k-points) on 16 vCPUs.", "Together these used 8.4 vCPU-hours."]}}